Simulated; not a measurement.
{"formula": "KNaFeSi4O10", "space_group": "P-1", "property": "electronic permittivity and Born charges", "method": {"name": "HSE06 perturbation theory, with the ions held, on the structure from r²SCAN+U (U = 2.5 eV on Fe), in its magnetic order", "program": "dft", "known_error": "In our tests of HSE06 on 15 magnetic insulators, beside four in which it gave no value or didn't finish, the electronic permittivity was typically 6% from the measured one, and no crystal's mean error was much over 10%, except in two compounds of Eu, whose values were 20 and 51% too high."}, "notes": ["The indices and the reflectance, at normal incidence, hold well below the gap and above the vibrations, and the polarisability is by Clausius and Mossotti's relation. A single permittivity is a mean over directions, and the single index and the reflectance follow from the mean electronic permittivity. The principal indices are listed lowest first, and the birefringence is their spread.", "Tensors have x along a and y in the plane of a and b, and a Born tensor is that of the atom at its site's listed position, with a row for each direction of the field. An element's sites are numbered in the structure's order.", "The structure's stability wasn't tested in HSE06.", "The remaining notes are on the crystal's structure and ground state.", "In our tests on oxides, the gap in r²SCAN with a U missed measured ones by 0.5 eV on average, and was about as often too wide as too narrow.", "r²SCAN+U can choose the wrong magnetic order, or give one to a crystal that really has none."], "caution": "The crystal's structure or ground state is in some doubt; see the notes after the results.", "structure": {"cell": {"a": 6.99, "b": 8.118, "c": 9.952, "alpha": 104.68, "beta": 101.24, "gamma": 114.37}, "sites": [["K", "2i", 0.1742, 0.3067, 0.0096], ["Na", "2i", 0.2485, 0.7823, 0.4093], ["Fe", "2i", 0.2503, 0.1992, 0.5918], ["Si", "2i", 0.1024, 0.8674, 0.7283], ["Si", "2i", 0.2537, 0.5847, 0.7849], ["Si", "2i", 0.3275, 0.1278, 0.2709], ["Si", "2i", 0.424, 0.8051, 0.1316], ["O", "2i", 0.0853, 0.908, 0.5797], ["O", "2i", 0.0865, 0.6561, 0.7115], ["O", "2i", 0.0946, 0.1296, 0.2079], ["O", "2i", 0.147, 0.355, 0.7173], ["O", "2i", 0.2789, 0.9175, 0.1592], ["O", "2i", 0.2925, 0.648, 0.9618], ["O", "2i", 0.3323, 0.0372, 0.8639], ["O", "2i", 0.3941, 0.1458, 0.4377], ["O", "2i", 0.4371, 0.6981, 0.2427], ["O", "2i", 0.4934, 0.6991, 0.7651]], "relaxed_in": "r²SCAN+U (U = 2.5 eV on Fe)", "starting_structure": "a measured one from the Crystallography Open Database"}, "values": {"electronic_permittivity": 2.4, "refractive_index": 1.55, "principal_refractive_indices": [1.533, 1.552, 1.562], "birefringence": 0.029, "reflectance_below_the_gap": 0.046, "electronic_polarisability_Å3_per_formula_unit": 17.8, "electronic_permittivity_tensor": [[2.4, -0.03, 0], [-0.03, 2.37, -0.02], [0, -0.02, 2.43]], "born_charges_e": [{"site": "K", "mean": 1.22, "tensor": [[1.13, 0.04, 0.04], [0.01, 1.26, -0.04], [0.03, 0.01, 1.26]]}, {"site": "Na", "mean": 1.09, "tensor": [[1.21, 0.02, -0.02], [0.05, 1.02, 0.03], [-0.01, 0.01, 1.05]]}, {"site": "Fe", "mean": 2.14, "tensor": [[2.31, 0, -0.05], [-0.25, 1.65, 0.22], [-0.14, 0.16, 2.46]]}, {"site": "Si1", "mean": 3.12, "tensor": [[3.38, -0.27, 0.17], [-0.08, 3.12, -0.19], [0.22, -0.38, 2.85]]}, {"site": "Si2", "mean": 3.29, "tensor": [[3.01, -0.22, 0], [-0.11, 3.61, 0.08], [-0.16, 0.14, 3.25]]}, {"site": "Si3", "mean": 3.16, "tensor": [[3.39, 0.07, -0.43], [0.2, 3.07, -0.18], [-0.18, -0.26, 3.02]]}, {"site": "Si4", "mean": 3.09, "tensor": [[3.01, -0.2, 0.04], [-0.14, 2.87, -0.12], [0.06, 0.23, 3.4]]}, {"site": "O1", "mean": -1.67, "tensor": [[-1.45, -0.04, -0.25], [-0.03, -1.69, 0.28], [-0.27, 0.37, -1.85]]}, {"site": "O2", "mean": -1.75, "tensor": [[-1.83, 0.88, -0.27], [0.74, -2.25, 0.16], [-0.27, 0.23, -1.17]]}, {"site": "O3", "mean": -1.73, "tensor": [[-2.78, 0, 0.03], [-0.06, -1.12, 0.22], [0.01, 0.2, -1.28]]}, {"site": "O4", "mean": -1.69, "tensor": [[-1.48, 0.27, 0.28], [0.36, -1.99, -0.54], [0.32, -0.52, -1.59]]}, {"site": "O5", "mean": -1.74, "tensor": [[-2.05, 0.71, 0.44], [0.54, -1.66, -0.37], [0.34, -0.42, -1.52]]}, {"site": "O6", "mean": -1.83, "tensor": [[-1.08, 0.05, 0.13], [0.02, -1.31, -0.13], [0.13, -0.23, -3.11]]}, {"site": "O7", "mean": -1.67, "tensor": [[-1.75, -0.53, -0.41], [-0.5, -1.69, -0.27], [-0.38, -0.32, -1.58]]}, {"site": "O8", "mean": -1.65, "tensor": [[-1.61, -0.05, 0.42], [-0.11, -1.14, 0.3], [0.39, 0.27, -2.19]]}, {"site": "O9", "mean": -1.62, "tensor": [[-1.51, 0.13, -0.32], [0.16, -1.52, 0.29], [-0.34, 0.17, -1.84]]}, {"site": "O10", "mean": -1.76, "tensor": [[-1.91, -0.84, 0.21], [-0.8, -2.23, 0.26], [0.25, 0.33, -1.16]]}]}, "measured": ["Measured: refractive index 1.541 (fenaksite, at 589 nm, least principal value, natural sample).", "Measured: refractive index 1.567 (fenaksite, at 589 nm, greatest principal value, natural sample)."], "ground_state": {"method": "r²SCAN+U", "program": "dft", "energy_above_hull_meV_per_atom": 0, "magnetic_order": "ferromagnetic", "kind_of_order_is_decided_in_this_method": false}, "notes_on_the_results": {"notes": ["The remaining notes are on the crystal's structure and ground state.", "The lowest calculated mixture of competing phases rests on the fitted energy of Fe, with which that metal's compounds are usually off by 0.1 eV for each of its atoms, and seldom by over 0.3. Alloys and other metal-rich compounds of Fe are left out in r²SCAN+U, and one of them might lower the mixture.", "The magnetic order is undecided, since the lowest states are too close to rank with confidence."]}, "run_times": {"this_property": ["HSE06 single point (34 atoms, 12 k-points, spin-polarised): 8.4 min on 16 vCPUs (AMD EPYC).", "HSE06 DFPT permittivity and Born charges with their ground state (34 atoms, 12 k-points, further k-points of its own for the field's response, spin-polarised): 10 min on 32 vCPUs (AMD EPYC).", "Together these used 7.8 vCPU-hours."]}}